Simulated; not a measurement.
{"formula": "Ca2MnAs2", "space_group": "Cmc2_1", "property": "piezoelectric response", "method": {"name": "r²SCAN, from the Berry phases and stresses of strained cells, the Born charges and the vibrations at Γ, at 0 K, with those charges from Berry phases, and with the electronic permittivity in PBEsol+U (U = 3.9 eV on Mn), in its magnetic order and averaged over that order's domains", "program": "dft", "known_error": "In our tests of r²SCAN on three crystals like wurtzite, d₃₃ was 2 to 20% from the measured one, and a soft crystal's coefficients, or those whose electrons' and atoms' parts largely cancel, can be much further off; none of those tests was on a magnet."}, "notes": ["The coefficients are the independent ones of one structural domain, in Voigt's notation, with x along a and y in the plane of a and b. e is for a held strain, and d for a free crystal. Both change sign in the inverted crystal.", "The remaining notes are on the crystal's structure and ground state.", "r²SCAN can choose the wrong magnetic order, or give one to a crystal that really has none."], "caution": "Some of these results are doubtful; see the notes after them.", "structure": {"cell": {"a": 4.225, "b": 15.911, "c": 7.267}, "sites": [["Ca", "4a", 0, 0.0343, 0], ["Ca", "4a", 0, 0.2038, 0.3388], ["Mn", "4a", 0, 0.4058, 0.1506], ["As", "4a", 0, 0.1717, 0.7393], ["As", "4a", 0, 0.4387, 0.7953]], "relaxed_in": "r²SCAN", "starting_structure": "a calculated one from the Alexandria database"}, "values": {"largest_longitudinal_e_C_per_m2": 0.51, "largest_longitudinal_d_pC_per_N": 11.8, "largest_shear_d_pC_per_N": 18.3, "size_of_hydrostatic_d_pC_per_N": 2.9, "largest_longitudinal_g_mV_m_per_N": 79.5, "largest_thickness_coupling_k2_percent": 2.7, "largest_shear_thickness_coupling_k2_percent": 5.1, "largest_clamped_film_e31f_C_per_m2": 0.62, "largest_harvesting_figure_GPa": 2.7, "e_C_per_m2": {"e15": -0.05, "e24": -0.28, "e31": 0.08, "e32": -0.37, "e33": 0.51}, "d_pC_per_N": {"d15": -1.4, "d24": -9.6, "d31": 0.4, "d32": -9.2, "d33": 11.8}, "elastic_constants_GPa": {"C11": 104, "C12": 37.2, "C13": 32.8, "C22": 85.0, "C23": 33.9, "C33": 68.8, "C44": 29.2, "C55": 39.2, "C66": 37.5}}, "ground_state": {"method": "r²SCAN", "program": "dft", "energy_above_hull_meV_per_atom": 0, "magnetic_order": "antiferromagnetic"}, "notes_on_the_results": {"notes": ["Those differ slightly, which adds to the error of any difference between the runs, and can by itself fail a check.", "Perturbation theory here doesn't take r²SCAN with spin, so the electronic permittivity, on which k² and g rest in part, is PBEsol+U's. HSE06 gave no electronic permittivity. The response to a field didn't converge with the k-points of our usual mesh, and no finer one was run. So PBEsol stood in for HSE06, with a U of 3.9 eV on Mn. In our tests PBEsol+U's value was 8 to 34% above HSE06's in seven magnets, and 81% in one with a narrow gap, so it doesn't compare well with another crystal's in HSE06.", "The longitudinal e is largest in size along c, at +0.51 C/m². Of that, +0.18 comes from the electrons with the atoms held, and +0.33 from the atoms' shifts, to which the vibration at 191 cm⁻¹ (74% Ca and 24% As, by kinetic energy) gives +0.26.", "A plate's most nearly longitudinal thickness vibration has a coupling k² of up to 2.7%, with the plate's normal along c. Along it, the static permittivity with the cell held is 15.7, and the stiffness against stretching is 69 GPa. A shear thickness vibration's k² is up to 5.1%, with the normal along (x, y, z) = (0.00, 0.51, 0.86). Its motion is along (x, y, z) = (0.00, 0.80, −0.60), with an e of 0.41 C/m² in size and a stiffness at zero field of 22.5 GPa. The static permittivity along that normal is 15.9.", "In a film that its substrate holds in the plane, the transverse coefficient e₃₁,f, which is the charge on its faces for a stretch in the plane, is up to 0.62 C/m² in size, with the film's normal along c. With that normal, e₃₁,f is −0.62 C/m² for a stretch along (x, y, z) = (0.00, 1.00, 0.00), against −0.16 for one across that. Of the −0.62, −0.10 comes from the electrons with the atoms held, and −0.52 from the atoms' shifts. The harvesting figure e₃₁,f²/ε is up to 2.7 GPa, with the normal along c, where the film's relative permittivity is 16.1.", "In size, the largest longitudinal d is 11.8 pC/N, along c. The largest voltage coefficient g of a plate with electrodes on its faces, which is d over the free crystal's permittivity, both along its normal, is 79.5 mV m/N, along c. The largest shear coefficient of any cut is 18.3 pC/N in size, with the field along (x, y, z) = (0.00, 0.53, 0.85), and the shear in a plane that contains the field. The hydrostatic coefficient, which is the polarisation that an equal pressure on all sides gives, is 2.9 pC/N in size. For a field along the polar axis, in whichever sense gives the larger result, the least of the three principal strain coefficients is −9.2 pC/N.", "For comparison, the crystal was relaxed again and calculated wholly in PBEsol, with a U of 3.9 eV on Mn. Its volume there is 1.1% smaller. Its gap on the k-mesh is then 1.23 eV. That gives a largest longitudinal e of 0.56 C/m² and d of 15.6 pC/N. That relaxation, and any run in PBEsol with phonons or Berry phases, count in this record's times, but not in its values.", "The remaining notes are on the crystal's structure and ground state.", "Without a U, the gap in r²SCAN of a compound with moments on an open d shell can be several times too narrow."]}, "run_times": {"this_property": ["r²SCAN finite-difference Γ-point phonons with their ground state (20 atoms, 36 k-points, spin-polarised): 8.2 min on 16 vCPUs (AMD EPYC).", "r²SCAN single point with Berry-phase polarisation, 40 runs (20 atoms, spin-polarised): from 24 s to 1.8 min (both of those: 4×4×4 k-mesh) on 16 vCPUs, summing to 29 min.", "HSE06 single point (20 atoms, 12 k-points, spin-polarised): 59 s on 16 vCPUs (AMD EPYC).", "HSE06 DFPT permittivity and Born charges with their ground state (20 atoms, 12 k-points, spin-polarised): 39 min on 32 vCPUs (AMD EPYC).", "PBEsol+U single point (20 atoms, 24 k-points, spin-polarised): 35 s on 4 vCPUs (AMD EPYC).", "PBEsol+U single point, 2 runs (20 atoms, 90 k-points, spin-polarised): 24 to 25 s each on 16 vCPUs (AMD EPYC).", "PBEsol+U single point with band energies, 6 runs (20 atoms, 90 k-points, spin-polarised): from 32 s (bands at 21 k-points) to 76 s (bands at 76 k-points) on 16 vCPUs, summing to 4.9 min.", "PBEsol+U DFPT permittivity and Born charges with their ground state (20 atoms, 12 k-points, spin-polarised): 2.9 min on 16 vCPUs (AMD EPYC).", "PBEsol+U DFPT permittivity and Born charges with their ground state (20 atoms, 54 k-points, further k-points of its own for the field's response, spin-polarised): 2.3 min on 16 vCPUs (AMD EPYC).", "PBEsol+U relaxation (20 atoms, 24 k-points, spin-polarised, 5 steps): 17 s on 16 vCPUs (AMD EPYC).", "PBEsol+U DFPT Γ-point phonons, permittivity and Born charges with their ground state (20 atoms, 54 k-points, further k-points of its own for the field's response, spin-polarised): 4.3 min on 16 vCPUs (AMD EPYC).", "PBEsol+U single point with Berry-phase polarisation, 9 runs (20 atoms, 80 k-points, spin-polarised): 18 to 40 s each on 16 vCPUs, summing to 4.0 min.", "Together these used 36 vCPU-hours."]}}